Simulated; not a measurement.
{"material": "amorphous Al₅₄Hf₂₆Si₁₂La₈ oxide", "nominal_atomic_percent": {"Al": 20.07, "Hf": 9.67, "La": 2.97, "O": 62.83, "Si": 4.46}, "how_its_cells_were_made": "The learned potential PET-MAD-S 1.6 cooled 6 melts of about 100 atoms (starting temperature 3800 to 4500 K) at 85 to 98 K/ps, with its pressure corrected to DFT's, to 45% of their starting temperature, and then to 300 K in a few ps. VASP, in r²SCAN+rVV10 without spin, then relaxed each glass's atoms and volume at 0 K. Springs kept the hot anions from pairing. So fast a quench leaves more disorder than a real glass has, and the composition may really crystallise or unmix.", "cell": "Number 4 of 6. One cell's values scatter about the glass's.", "atoms_in_the_cell": {"Al": 19, "Hf": 10, "La": 3, "O": 63, "Si": 5}, "structure": {"method": "A learned potential's quench, last relaxed in r²SCAN+rVV10 by our DFT code.", "cubic_cell_side_angstrom": 10.678, "positions_angstrom": {"Al": [[10.28, 1.63, 5.12], [7.63, 0.9, 4.71], [10.23, 6.85, 7.7], [2.16, 6.5, 9.27], [6.85, 1.36, 10.44], [6.19, 8.98, 0.2], [2.27, 0.43, 7.46], [9.8, 9.17, 5.15], [7.29, 8.46, 3.35], [0.95, 7.95, 2.72], [4.23, 7.81, 2.52], [4.3, 3.01, 10.51], [7.63, 7.8, 6.4], [2.45, 6.16, 4.94], [1.54, 8.51, 6.74], [3.34, 9.29, 9.66], [4.29, 4.99, 2.2], [5.02, 6.09, 10.48], [0.75, 4.17, 6.72]], "Hf": [[8.42, 7.0, 0.04], [7.54, 3.76, 3.69], [4.28, 4.67, 7.68], [9.22, 3.85, 0.42], [7.8, 4.9, 7.5], [5.44, 5.95, 4.88], [5.68, 1.93, 7.27], [2.2, 10.23, 4.02], [1.71, 2.41, 2.27], [9.56, 2.0, 8.32]], "La": [[9.16, 10.37, 1.6], [4.91, 9.41, 6.54], [5.19, 0.63, 2.57]], "O": [[3.92, 0.92, 7.22], [0.88, 1.49, 3.93], [1.45, 4.81, 5.32], [7.3, 9.26, 7.26], [4.69, 2.98, 8.81], [7.22, 5.03, 5.55], [3.83, 6.15, 9.15], [2.24, 7.91, 5.28], [7.89, 9.01, 9.84], [10.08, 5.06, 7.41], [4.08, 10.14, 4.51], [8.44, 6.86, 7.59], [9.23, 4.96, 3.82], [5.15, 3.52, 6.27], [1.16, 1.13, 8.68], [0.16, 9.22, 3.7], [8.79, 2.33, 4.54], [5.34, 1.81, 0.47], [6.44, 7.09, 10.67], [2.57, 8.61, 2.69], [1.35, 5.32, 10.23], [2.75, 0.04, 10.43], [9.18, 0.11, 8.29], [3.82, 5.85, 6.13], [2.49, 2.93, 10.55], [8.46, 2.08, 10.19], [6.07, 5.28, 8.3], [7.98, 3.32, 1.79], [0.56, 1.3, 0.83], [9.31, 0.14, 5.38], [10.42, 8.33, 6.58], [5.76, 7.62, 3.61], [1.5, 10.39, 6.03], [2.06, 4.03, 8.06], [7.49, 10.24, 3.46], [2.08, 8.04, 10.2], [3.67, 6.16, 3.62], [0.22, 9.95, 10.11], [0.04, 2.5, 6.62], [9.45, 5.79, 1.35], [10.66, 3.25, 9.6], [6.44, 0.62, 6.01], [5.82, 4.81, 3.19], [10.18, 7.46, 9.52], [6.48, 2.03, 3.83], [3.22, 3.6, 2.45], [2.66, 9.37, 7.97], [6.66, 0.58, 8.84], [2.81, 0.76, 2.52], [0.03, 8.26, 1.24], [5.11, 9.09, 1.61], [0.16, 3.85, 1.96], [7.05, 10.64, 0.8], [4.94, 4.47, 0.49], [8.37, 5.14, 9.81], [5.01, 9.07, 9.51], [0.79, 6.29, 3.11], [8.35, 8.14, 4.82], [7.88, 2.84, 7.59], [8.06, 8.21, 1.78], [1.39, 6.97, 7.78], [4.11, 6.58, 1.26], [5.98, 7.39, 6.17]], "Si": [[7.78, 10.04, 8.56], [0.49, 8.41, 10.4], [1.26, 0.57, 10.23], [1.5, 3.84, 9.62], [10.3, 5.25, 2.7]]}}, "density": {"method": "The volume that VASP's r²SCAN+rVV10 gave after the learned potential's quench.", "known_error": "It was 4% from the measured density (root mean square) in 45 oxide glasses and dense films.", "g_per_cm3": 5.27}, "thermal_conductivity": {"method": "Calculated by the harmonic theory of Allen and Feldman, in r²SCAN+rVV10 without spin, by our plane-wave PAW DFT code. That relaxed the cell's atoms again at its volume, to 0.003 eV/Å, and found its force constants by perturbation theory, at 500 eV and Γ. They were interpolated to 4×4×4 wavevectors, with the long-ranged forces of the Born charges. A mode's diffusivity sums its couplings to the others by the heat flux, and we gave that sum's delta function a Gaussian's standard deviation of 1.3 meV, which is four spacings of the lower half of the modes. The modes have Bose–Einstein statistics, and the structure is frozen at every temperature. Anharmonicity, the long free paths of sound waves, any electrons' heat and a film's interfaces are left out.", "known_error": "It usually reads low, and it failed its check on films. For about 55 bulk oxide glasses at room temperature, it gave a median 0.8 of the measured value, and 0.65 to 1.1 for eight in ten. About a quarter of those were measured as diffusivities, which we multiplied by our own heat capacities. For 19 oxide and nitride films the median was 0.8 too, but that range was 0.5 to 1.6, and it predicted the changes between one laboratory's films no better than assuming none. In–Zn and In–Ga–Zn oxides read 0.45 to 0.75, and no oxide of Hf or Zr could be checked. Other temperatures are nearly unchecked, and the cold values can be much lower still, as Si₃N₄'s was at 100 K.", "at_300_k_w_per_m_k": 0.839, "along_x_y_and_z_at_300_k_w_per_m_k": [0.82, 0.84, 0.856], "by_temperature_w_per_m_k": {"100 K": 0.364, "150 K": 0.535, "200 K": 0.667, "250 K": 0.765, "300 K": 0.839, "400 K": 0.934, "500 K": 0.991, "600 K": 1.03}}, "dielectric_response": {"method": "Perturbation theory in r²SCAN+rVV10 by our DFT code, on a shifted 2×2×2 mesh, with the ions' part from the harmonic modes at Γ. One soft mode can dominate that part in a cell.", "known_error": "These weren't themselves checked against measurements. In 356 oxide cells both constants were a median 2% above those of a method in VASP, whose static constant erred by about 25% against measured oxides. That one was 1.6 to 1.8 times too high for five of nine films with much La or Zr, and only 0.4 to 0.6 of the four highest measured constants, those of Nb₂O₅, SrTa₂O₆, LaLuO₃ and a bismuth borate.", "electronic_dielectric_constant": 3.27, "static_dielectric_constant": 11.2, "mean_born_charges_e": {"Al": 2.84, "Hf": 4.63, "La": 4.05, "O": -2.05, "Si": 3.33}}, "run_times": ["r²SCAN+rVV10 relaxation, perturbation theory with a field and Allen–Feldman sums in our DFT code (100 atoms): 534 s on 16 vCPUs (AMD EPYC)."]}